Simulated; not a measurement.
{"step": "AlCl3* → AlCl2* + Cl*", "covered_by": "iPr-amd*, 2 in the cell, or 1.1 a nm²", "abbreviations": {"iPr-amd": "N,N'-diisopropylacetamidinate, C8H17N2"}, "face": "θ-CuAl₂(001)", "about": "Part of a network of reactions for the thermal atomic layer deposition of CuAl2 on itself. The slab was cut from the crystal at rev-vdW-DF2's lattice (a = 6.044, c = 4.870 Å), and is 7.1 Å thick, with its lowest 55% of atoms held and Al outermost. In rev-vdW-DF2 it had the lowest surface energy of 29 endings of 9 low-index faces that aren't polar, each in its smallest cell, at chemical potentials midway between those of the film's equilibria with its two neighbouring solids. In rev-vdW-DF2's tests of this slab with Cl, CO and an adatom, a finer k-mesh than the energies' moved an energy of adsorption by up to 0.07 eV (5.8%), a wider cell (where the site was the same) by 0.02 eV (1.8%), and more held layers by 0.10 eV (8.0%), where the percentages are of those energies' mean size. The film is taken to be this form of the crystal, though it may grow in another, or be amorphous.", "method": "Plane-wave PAW DFT in our DFT code. rev-vdW-DF2 made the structures and vibrations, from starts that learned potentials proposed, and r²SCAN+rVV10, optB88-vdW and RPBE are single points on those structures. optB88-vdW is close kin to rev-vdW-DF2, so their agreement shows little. RPBE has no dispersion, so it binds large fragments too weakly, to the slab and to each other. A star marks what is adsorbed. Energies are electronic, with no zero-point energy unless they say so. PET-MAD ran with D3 dispersion. The slab is Al80Cu30, with its lowest 60 atoms held, in a cell of 1.83 nm² by 25 Å, with a dipole correction. Its k-mesh is 2×2 shifted for structures and 3×3 for energies, which are extrapolated from a Gaussian smearing of 0.2 eV. Each energy had a search for lower electronic states. rev-vdW-DF2's also tested for a magnet, and the other methods have spin only where it found one. In a bond or a structure the slab's atoms are marked (s) and the layer's (l), and z is from the slab's highest atom under the layer alone. Atoms count as bonded within 1.22 times the sum of their covalent radii plus 0.1 Å, and hollows of different stacking aren't told apart. Wavenumbers are with the slab held still, so by the reduced mass the stretch of a bond to one of its atoms is too low, by up to about half where that atom is much the lighter. The layer is held still too, so the stretch of a heavy atom's bond to one of its light atoms can be several times too low. The layer's copies are spectators, and whatever the equation names is added to them. Every structure has that same count, which stay whole on the slab but are arranged anew, and its energy is taken against the layer alone, as its own search arranged it, which needn't be the lowest way. What is added can squeeze the spectators into the rest of a small cell, which can cost more than on a wide face at this coverage. Only a metal atom that is added, bare or in a complex, may bond to spectators, and not if one of its ligands is their like. Any other bond to one counts as another species, and so as another step. Whether such a layer would form, or last at a process's temperature, isn't tested here. Each reactant and product is at its lowest found, in a cell of its own with the whole layer. But AlCl3* was sought by landing the free molecule, so a lower form may lie behind a barrier. A path may pass through such a form, and the values still count from the given one.", "the_layer_alone_in_rev-vdW-DF2": {"copies_by_their_bonds": {"N to 1 Al (×2)": 2}}, "search": "The learned potential PET-MAD began 18 scans and 40 guesses with the bonds half made, tried tops in 64 further arrangements of the spectators, and refined the lowest. DFT tried 3 of its lowest paths, and a lower one may exist. Moves between sites, of the spectators too, are taken to be faster than the step.", "known_errors": ["Against 15 barriers of small molecules on Ru, Rh, Ir and NiAl, derived from measurements (three are those of functionals that match molecular beams, one of them RPBE), the mean absolute error was 0.41 eV (46% of the mean size) in rev-vdW-DF2, 0.50 (55%) in r²SCAN+rVV10, 0.35 (39%) in optB88-vdW and 0.16 (18%) in RPBE. On average rev-vdW-DF2 put the 7 from the gas 0.56 eV (77%) too low, the 5 splittings on the surface 0.29 eV (31%) too low and the 3 recombinations 0.28 eV (22%) too high. In rev-vdW-DF2, 29 differences between them of over 0.2 eV (0.87 on average) were 58% off, and 86% had the right sign. So rev-vdW-DF2 missed our pass mark (0.2 eV and 25%, with differences under 50% off and 85% right in sign). RPBE met it. Trends between faces are barely tested. No measured case had a halogen, a precursor or a large ligand, or was on Mo or a silicide.", "In all 26 whole reactions that were checked against tabulated enthalpies (of metal halides, carbonyls and RuO₄), all four methods put the way from the gaseous precursor to the film too far uphill, by a mean 1.6 to 1.9 eV a molecule (47% to 57% of the mean size). Their spread doesn't show this error, and how it's shared among the steps is unknown.", "That check is of clean faces. Among spectators only two values were checked, water's binding among O on Ru and CO's barrier to burning among O on Rh (with 0.44 of a layer, against the measured 0.5), and the mean absolute error was 0.18 eV (20% of the mean size) in rev-vdW-DF2, 0.33 (37%) in r²SCAN+rVV10, 0.18 (21%) in optB88-vdW and 0.27 (30%) in RPBE. These are too few for a pass.", "A lower arrangement may exist. A fragment that is no step's reactant has seldom had such a start.", "Of 161 random states and tops on covered faces, a search twice as long from another seed found one lower by over 0.1 eV for 29 (18%), by 1.12 eV at most, and only a higher one for 25. It found one for 1 of the 2 that had none.", "In 14 random cases with no spin in the narrower cells, VASP's r²SCAN+rVV10 gave the saddles' heights over their two ends within 0.008 eV of this program's on average (1.0% of their mean size), and 0.04 eV at worst."], "outcome": "The top is a saddle that was converged on DFT's forces, with a negative curvature along its mode. DFT relaxations from its two sides gave the structures before and after it. Those could stop at 0.05 eV/Å, so either may be a shelf and no true minimum.", "top_above_the_reactants_eV": {"covered": {"rev-vdW-DF2": 0.27, "r²SCAN+rVV10": 0.42, "optB88-vdW": 0.26, "RPBE": 0.27, "range": "0.16 eV, 52% of their mean size (0.16 eV without RPBE)"}, "clean": {"rev-vdW-DF2": 0.28, "r²SCAN+rVV10": 0.33, "optB88-vdW": 0.28, "RPBE": 0.26}}, "top_above_the_free_molecule_eV": {"covered": {"rev-vdW-DF2": -1.75, "r²SCAN+rVV10": -1.67, "optB88-vdW": -1.9, "RPBE": -0.59, "range": "1.31 eV, 89% of their mean size (0.23 eV without RPBE)", "signs": "agree"}, "clean": {"rev-vdW-DF2": -1.55, "r²SCAN+rVV10": -1.47, "optB88-vdW": -1.64, "RPBE": -0.87}}, "rise_of_the_top_from_the_clean_face_eV": {"rev-vdW-DF2": -0.2, "r²SCAN+rVV10": -0.2, "optB88-vdW": -0.26, "RPBE": 0.28, "range": "0.54 eV, 230% of their mean size (0.06 eV without RPBE)", "signs": "differ, but only by RPBE's"}, "entrance": "PET-MAD pressed the molecule through the layer onto the slab and lifted it off in several ways, and DFT relaxed only the highest point of the lowest one or two, with the height of its centre held and springs that keep its bonds from stretching far, which can raise it. A point whose layer then moved by over 0.8 Å is passed over, so the easiest way in may be lower. It lay 7.3 Å from the slab, and at -0.19 eV against the free molecule in rev-vdW-DF2. So no clear barrier over the gas was seen, but the potential may hide one further in. The layer moved by up to 0.4 Å in that relaxation, so a point further in may lie higher.", "rates": {"about": "By transition-state theory, at kT/h over the highest in free energy of the top and the two sides, with no tunnelling, diffusion or count of equivalent paths. Where two fragments meet, a constant is per site, and is to be multiplied by both coverages. The adsorbate's atoms vibrate harmonically on a rigid slab, with imaginary modes and those under 50 cm⁻¹ raised to that, which understates the entropy of what is loosely bound. They leave out the layer's own vibrations and the entropy of its arrangements. The products apart have no energy here, so no rise to them is counted.", "°C": [200, 300, 400], "forward": {"rev-vdW-DF2_zero_point_change_to_the_top_eV": -0.02, "rev-vdW-DF2_prefactor_over_the_top_at_300_°C_per_s": "3.3e+12", "log10_rate_constant_per_s": {"rev-vdW-DF2": [9.8, 10.3, 10.7], "r²SCAN+rVV10": [8.2, 9.0, 9.5], "optB88-vdW": [9.9, 10.4, 10.7], "RPBE": [9.8, 10.3, 10.7], "range": [1.7, 1.4, 1.2], "range_without_RPBE": [1.7, 1.4, 1.2]}}, "from_the_gas": {"about": "Of an ideal gas that is trapped at every collision, and then either leaves or takes this step, on 15 sites a nm². It assumes a free way to where the path begins, which may be a ready hole in the layer, so the real chance may be orders of magnitude lower.", "collisions_per_site_and_s_at_10_Pa": [7000.0, 6400.0, 5900.0], "log10_chance_per_collision_if_the_way_in_is_free": {"rev-vdW-DF2": [0.0, 0.0, 0.0], "r²SCAN+rVV10": [0.0, 0.0, 0.0], "optB88-vdW": [0.0, 0.0, 0.0], "RPBE": [0.0, 0.0, -0.1], "range": [0.0, 0.0, 0.1], "range_without_RPBE": [0.0, 0.0, 0.0]}}}, "in_rev-vdW-DF2": {"apart": {"AlCl3*": "Al to 2 Al; Cl to 1 Al (×2)"}, "along_the_path": {"before": {"eV_against_the_top_on_the_structures_mesh": -0.33, "parting_Al1–Cl3_Å": 2.27, "bonded": "Al to 2 Al; Cl to 1 Al (×2)"}, "top": {"eV_against_the_top_on_the_structures_mesh": 0.0, "parting_Al1–Cl3_Å": 2.8, "bonded": "Al to 3 Al; Cl to 1 Al (×2)"}, "after": {"eV_against_the_top_on_the_structures_mesh": -0.12, "parting_Al1–Cl3_Å": 3.77, "bonded": "Al to 3 Al; Cl to 1 Al (×2)"}}, "at_the_top": {"bonds_to_the_slab_Å": {"Al1–Al(s)": [2.65, 2.83, 2.91], "Cl2–Al(s)": [2.5], "Cl3–Al(s)": [2.3]}, "own_bonds_Å": {"Al1–Cl2": 2.28, "Al1–Cl3": 2.8, "Al1–Cl4": 2.15}, "bader_charge_e": -1.36, "bader_charges_e": {"Al1": 1.18, "Cl2": -0.88, "Cl3": -0.85, "Cl4": -0.81}, "work_function_eV": {"the_layer_alone": 2.96, "with_it": 3.55}, "wavenumbers_cm-1": "106i 61 63 68 90 97 125 134 175 233 344 474", "to_the_nearest_spectators_Å": ["Cl4–H(l) 3.08", "Cl3–H(l) 3.67"], "structure_Å": "Al1 0.00 0.00 1.93; Cl2 1.06 2.00 2.21; Cl3 2.60 -1.03 2.16; Cl4 -0.57 -0.78 3.85; Al(s) 0.21 -1.19 -0.43; Al(s) -1.88 0.85 -0.01; Al(s) 1.20 1.52 -0.24; Al(s) 3.27 -0.92 -0.03; H(l) -3.49 0.09 4.31; H(l) 3.32 -4.42 3.36"}}, "notes": ["Some of the clean face's values are from a cell of another width."], "run_times": ["a search for a fragment's layers with the learned potential PET-MAD (245 atoms): 4,345 s on 16 vCPUs (AMD EPYC).", "anneals by molecular dynamics, and relaxations with a learned potential, and not DFT (164 atoms): 120 s on one shared H100.", "relaxations with a learned potential, and not DFT (164 atoms): 2 s on one shared H100.", "rev-vdW-DF2 relaxation of a slab in our DFT code, 5 runs (164 atoms): 231 to 1,032 s each on 16 vCPUs (AMD EPYC, Intel Xeon).", "rev-vdW-DF2 single point on a slab in our DFT code, with a search for lower electronic states, 4 runs (164 to 168 atoms): 42 to 485 s each on 16 vCPUs (AMD EPYC, Intel Xeon).", "a search for a fragment's poses with the learned potential PET-MAD (114 atoms): 880 s on 16 vCPUs (Intel Xeon).", "a search for a step's saddles with the learned potential PET-MAD, 2 runs (114 to 168 atoms): 803 to 1,396 s each on 16 vCPUs (AMD EPYC, Intel Xeon).", "a search for a fragment's poses among spectators with the learned potential PET-MAD (168 atoms): 3,362 s on 16 vCPUs (Intel Xeon).", "rev-vdW-DF2 search for a saddle and its ends in our DFT code, with the learned potential PET-MAD choosing the steps (168 atoms): 2,649 s on 16 vCPUs (Intel Xeon).", "r²SCAN+rVV10 single point on a slab in our DFT code, with a search for lower electronic states, 2 runs (164 to 168 atoms): 268 to 453 s each on 16 vCPUs (AMD EPYC, Intel Xeon).", "optB88-vdW single point on a slab in our DFT code, with a search for lower electronic states, 2 runs (164 to 168 atoms): 74 to 101 s each on 16 vCPUs (AMD EPYC, Intel Xeon).", "RPBE single point on a slab in our DFT code, with a search for lower electronic states, 2 runs (164 to 168 atoms): 65 to 77 s each on 16 vCPUs (AMD EPYC).", "rev-vdW-DF2 force constants of an adsorbate by finite differences in our DFT code (168 atoms): 757 s on 16 vCPUs (Intel Xeon)."]}